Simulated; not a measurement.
{"formula": "Ba3EuI8", "space_group": "I4/mmm", "property": "magnetocrystalline anisotropy and orbital moments", "method": {"name": "r²SCAN with spin–orbit coupling, in the projected form, by second variation, and then self-consistently", "program": "dft", "known_error": "On insulators of Gd and Eu in our tests, the results that passed our checks missed the measured anisotropy by up to 0.4 meV for each such atom. r²SCAN has no unique form for spins that can tilt. On 60 random magnets with small cells, in the DFT code but with older PAW data and coarser k-meshes, the spin–orbit part in its multicollinear form, which we trust less, differed from the projected form's by a median of 21%, and had the other sign for 6."}, "notes": ["These values belong to the calculated collinear order, which may well not be the real one, and another order would have others.", "A half-filled f shell has next to no orbital moment, so its own anisotropy is small. In our tests on gadolinium and on compounds of it and of europium, the results that passed our checks missed the measured anisotropy by up to 0.4 meV for each such atom in insulators, in r²SCAN, and by up to 1.8 in metals, in PBEsol. Semilocal functionals put europium's filled f levels too high, so where they come near the Fermi level the miss can be larger. In our tests on its compounds they mostly came so near that no result passed them.", "The anisotropy is for 0 K, and includes the dipolar energy. We haven't tested the orbital moments against measurements.", "The remaining notes are on the crystal's structure and ground state.", "r²SCAN can make the volume of a compound of divalent Eu 5% too small.", "r²SCAN puts europium's filled 4f states too high, so the real gap may be much wider than r²SCAN's.", "With spin–orbit coupling a gap in r²SCAN+rVV10 is usually too narrow, so it needn't be nearer the real one than the gap without.", "r²SCAN+rVV10 can choose the wrong magnetic order, or give one to a crystal that really has none."], "caution": "Some of these results are doubtful; see the notes after them.", "structure": {"cell": {"a": 8.161, "c": 16.313}, "sites": [["Ba", "2a", 0, 0, 0], ["Ba", "4d", 0, 0.5, 0.25], ["Eu", "2b", 0, 0, 0.5], ["I", "16m", 0.2449, 0.2449, 0.3774]], "relaxed_in": "r²SCAN+rVV10", "starting_structure": "a calculated one from the Alexandria database"}, "values": {"anisotropy_constant_MJ_per_m3": -0.0019, "anisotropy_energy_meV_per_magnetic_atom": -0.0065, "easy_plane_at_right_angles_to": "c", "direction_is_clear_of_the_known_error": false, "spin_magnetisation_T": 0.15, "orbital_moments_μB": {"spins along c": {"Eu": 0.002}, "spins along a": {"Eu": 0.002}}}, "ground_state": {"method": "r²SCAN+rVV10", "program": "dft", "energy_above_hull_meV_per_atom": 48, "magnetic_order": "ferromagnetic", "kind_of_order_is_decided_in_this_method": false}, "notes_on_the_results": {"notes": ["Spin–orbit coupling is added to the collinear state by second variation, and then self-consistently. In r²SCAN the spin moments within atomic spheres are Eu 6.98 μB. Without spin–orbit coupling, and on a rough k-mesh, the gap is about 1.5 eV. With the coupling, the narrowest in the self-consistent runs is 1.27 eV.", "The spins come out lying in the plane at right angles to c. Along c they cost 0.0065 meV per magnetic atom more, so K = −0.0019 MJ/m³, to within about 0.0001 from the k-points and their smearing. K is less than semilocal functionals can miss by for half-filled f shells, so which direction is easier isn't settled.", "In meV per magnetic atom, the energy along a less that along c is made of −0.0014 from spin–orbit coupling in second variation, −0.0007 from making it self-consistent and −0.0044 from the dipolar fields between the atoms (without a sample's shape). Half the change in each element's spin–orbit energy is Ba +0.0001, Eu −0.0010, I −0.0006. That splits what two elements cause together equally between them, and would add up to the first part if second order were exact.", "Orbital moments are means over a site's atoms, projected on orthogonalised (Löwdin) atomic orbitals, in second variation, and positive where parallel to the atom's spin.", "The anisotropy field 2|K|/M would be 0.0322 T, but no field, magnetic hardness or energy product is given as a value, since K's sign isn't settled.", "The dipolar part is summed over the spin density of the run without spin–orbit coupling. It leaves out each atom's field on itself, taking an atom to be all the points that lie nearest to it.", "In its projected form, r²SCAN sees the spin density only along the direction that is being tested, so a tilt of the spins away from that direction has no exchange field.", "The finest k-mesh has 128 points, with a smearing of 0.05 eV. The directions are compared by their free energies at that smearing. The PAW data and the cutoff, of 429 eV, are the defaults of the DFT code.", "The remaining notes are on the crystal's structure and ground state.", "The magnetic order is undecided, since the lowest states are too close to rank with confidence. The spins lie 8.2 Å or more apart and hardly couple, so they would be paramagnetic at all but the lowest temperatures.", "The gap depends on the order: in r²SCAN+rVV10 and on the same k-points, another state, with opposed spins and no net moment, has a gap that is 0.10 eV wider."]}, "run_times": {"this_property": ["r²SCAN single point (12 atoms, 16 k-points, spin-polarised): 14 s on 16 vCPUs (Intel Xeon).", "NumPy and SciPy, dipolar sum over the spin density: 10 s on 16 vCPUs (Intel Xeon).", "r²SCAN single point with force-theorem magnetic anisotropy, continued from the converged state, 2 runs (12 atoms, 16 k-points, spin-polarised): 33 s and 80 s (128-point k-mesh for the non-self-consistent bands) on 16 vCPUs (Intel Xeon).", "r²SCAN+SOC single point, 2 runs (12 atoms, 128 k-points, non-collinear): 68 s to 1.8 min each on 16 vCPUs (Intel Xeon).", "Together these used 84 vCPU-minutes."]}}